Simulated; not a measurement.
{"reaction": "Y(OEt)3 + H2O → Y(OH)(OEt)2 + EtOH", "what": "Exchange of OEt in triethoxoyttrium with H2O, in the gas", "ligands": {"OEt": "ethoxo", "OH": "hydroxo"}, "about": "Each species is calculated as one uncharged molecule in vacuum, in its lowest form found, whatever its form in a real solid, liquid or vapour. Molecules are chosen to fill series, and some have never been made.", "series": ["Exchange of OEt in M(OEt)3 with H2O, in the gas", "Exchange of X in YX3 with H2O, in the gas"], "method": {"program": "The DFT code, in Gaussian basis sets, with all electrons and scalar relativity (X2C).", "structures": "Shapes, conformers and spins were searched with the learned potential OrbMol-v2. The lowest few of each spin were then relaxed in PBE0-D3(BJ), which also gave the harmonic vibrations. That used x2c-TZVPPall on C and H, and the energies' basis on other atoms.", "energies": "Single points on those structures, each with a search for lower electronic states, in x2c-TZVPPall (quadruple zeta from K on) with added diffuse functions, and with no counterpoise correction. Open shells are unrestricted, and so is a singlet where that lowers it. Each species has the spin that is lowest in ωB97M-V, which is the main method. ωB97M(2) is a double hybrid.", "CCSD(T)": "On restricted Hartree–Fock orbitals, in x2c-TZVPPall, plus MP2's change on going to x2c-QZVPPall with added diffuse functions. Hf to Hg instead have cc-pwCVTZ-PP and cc-pwCVQZ-PP, with core potentials. The valence is correlated, with any shells just under it, and the rest is frozen. It isn't extrapolated to a complete basis.", "thermal_terms": "An ideal gas at 1 bar, of rigid rotors with PBE0-D3(BJ)'s unscaled harmonic vibrations. The entropy of modes under about 100 cm⁻¹ is damped by Grimme's formula. Only one conformer counts, so entropies and free energies of floppy molecules are rough. All the methods share these terms, and the spin–orbit shift.", "charges_and_bond_orders": "Intrinsic charges and spin populations come from the DFT code's own form of intrinsic atomic orbitals, and bond orders are Wiberg–Mayer indices in similar orbitals.", "spin_orbit_coupling": "Its shift is that of self-consistent two-component PBE0, in a triple-zeta basis with spin–orbit core potentials on heavy atoms. A light degenerate radical has its first-order lowering instead, and a free F, Cl or Br atom has its hydride's shift plus that lowering (an atom's from the DFT code's built-in PBE atom)."}, "check_against_measurements": "This reaction counts as unchecked, as the check had too few cases like it. On 30 measured exchange enthalpies (nearly all the mean, per ligand, of replacing all of a centre's halides, methyls or hydrides with HF or water), ωB97M-V is off by a mean of 5 kJ/mol (11%), and passes the marks that were set beforehand.", "check_of_the_search": "Of 139 random reactions that were searched again, with 2.5 times the effort and other random starts, 0 of 263 species and 2 of 32 saddles came out over 4 kJ/mol lower. The largest fall in a barrier was 41 kJ/mol (13%). The reaction enthalpies moved by a mean of 0.1 kJ/mol (0.04%). That leaves out 1 whose repeat hadn't ended.", "products_less_reactants": {"enthalpy_at_298_K_kJ_per_mol": {"ωB97M-V": 4.4, "PBE0-D3(BJ)": 7.4, "r²SCAN-D4": 6.5, "ωB97M(2)": 6.2, "CCSD(T)": 8.3}, "agreement": "The 5 values agree on its sign. They span 4 kJ/mol, or 90% of ωB97M-V's.", "its_parts_kJ_per_mol": {"ωB97M-V electronic energy": 3.9, "spin–orbit shift": 0.0, "PBE0-D3(BJ) zero-point energy": 3.9, "heating to 298 K": -3.4}, "PBE0-D3(BJ)_entropy_at_298_K_J_per_mol_K": 20, "ωB97M-V_Gibbs_energy_at_1_bar_kJ_per_mol": {"298 K": -2, "500 K": -8, "700 K": -14}, "D3(BJ)_dispersion's_part_of_PBE0's_value_kJ_per_mol": 3.1}, "barrier": {"path": "One step, in the reactant's spin, in which one molecule of the co-reactant binds to the centre, and passes a hydrogen to the leaving ligand's donor atom. No other mechanism was searched, and one may be faster. Any complex of the two reactants isn't calculated here. Where a Lewis acid meets a base such as NH3 or H2O, the barrier from their complex can be higher by 100 kJ/mol or more.", "search": "It's the lowest found in 48 tries with the learned potential OrbMol-v2, refined in PBE0-D3(BJ). Only the potential's own saddle, which lies close by, was followed downhill to both sides.", "check_against_measurements": "This kind of step is unchecked, as the check had no such case. A check on 9 measured activation energies (of β-hydride elimination from alkyls of B, Al and Ga, and of the decay of SiH4, Si2H6 and GeH4) missed its marks, as only 5 gave a saddle in PBE0. With ωB97M-V added for such saddles, 9 of the same cases give one, and ωB97M-V is off by a mean of 10 kJ/mol (6.3%), and most on Si2H6, whose saddle lies under its products. Its changes between like molecules are 83% off, and too few are clear for a verdict.", "notes": ["The saddle lies below the separate reactants, which first bind to each other.", "In enthalpy the saddle lies below the separate products, so parting those takes more than this barrier."], "from_the_separate_reactants_to_the_saddle_without_tunnelling": {"enthalpy_at_298_K_kJ_per_mol": {"ωB97M-V": -77.3, "PBE0-D3(BJ)": -81.2, "r²SCAN-D4": -85.5, "ωB97M(2)": -76.3, "CCSD(T)": -78.8}, "agreement": "The 5 values agree on its sign. They span 9 kJ/mol, or 12% of ωB97M-V's.", "its_parts_kJ_per_mol": {"ωB97M-V electronic energy": -71.0, "spin–orbit shift": 0.0, "PBE0-D3(BJ) zero-point energy": -1.0, "heating to 298 K": -5.3}, "PBE0-D3(BJ)_entropy_at_298_K_J_per_mol_K": -170, "ωB97M-V_Gibbs_energy_at_1_bar_kJ_per_mol": {"298 K": -27, "500 K": 8, "700 K": 43}, "D3(BJ)_dispersion's_part_of_PBE0's_value_kJ_per_mol": -9.1}, "saddle_in_PBE0-D3(BJ)": {"imaginary_wavenumber_cm⁻¹": 821, "breaking": [{"bond": "O–H", "length_Å": 1.201, "order": 0.42}, {"bond": "Y–O", "length_Å": 2.232, "order": 0.45}], "forming": [{"bond": "O–H", "length_Å": 1.228, "order": 0.39}, {"bond": "Y–O", "length_Å": 2.272, "order": 0.42}], "moving_hydrogen's_intrinsic_charge_e": 0.37, "centre's_intrinsic_charge_e": 1.42, "atoms_Å": "Y 0.000 0.000 0.000; C 3.167 1.413 -2.396; C 1.666 1.590 -2.503; O 0.993 0.888 -1.515; H 3.527 1.774 -1.429; H 3.684 1.968 -3.182; H 3.435 0.358 -2.487; H 1.332 1.253 -3.495; H 1.422 2.660 -2.438; C -2.315 1.692 3.099; C -0.931 2.020 2.575; O -0.558 1.173 1.542; H -3.058 1.790 2.304; H -2.349 0.666 3.472; H -2.595 2.364 3.913; H -0.909 3.064 2.233; H -0.206 1.947 3.398; C -3.241 -1.965 1.063; C -2.762 -2.094 -0.368; O -1.458 -1.601 -0.541; H -2.595 -2.528 1.741; H -4.259 -2.349 1.166; H -3.237 -0.920 1.381; H -3.432 -1.544 -1.038; H -2.796 -3.144 -0.682; O 0.572 -2.146 0.478; H -0.509 -2.199 -0.043; H 1.210 -2.779 0.155"}}, "rates": {"method": "Transition-state theory for this one path, with no tunnelling or recrossing, for a free precursor molecule in 100 Pa of the co-reactant. It's capped where the step or its reverse would outrun the collisions of hard spheres 5 Å across. Where the two bind by over about 90 kJ/mol, most of the precursor can be held as their complex, and reacts more slowly than this. It's the forward rate alone, in the high-pressure limit, so a small molecule at a reactor's pressure can be far slower, and a surface far faster. The rates aren't checked against measurements, and an error of 10 kJ/mol changes one 8-fold at 300 °C. The methods share their entropies, whose error can be tenfold too, and isn't in the spread.", "200 °C": "In every method it's at the cap that the reactants' meeting sets, 10^7.0 per s, so the energies don't limit it.", "300 °C": "In every method it's at the cap that the reactants' meeting sets, 10^6.9 per s, so the energies don't limit it.", "400 °C": "In every method it's at the cap that the reactants' meeting sets, 10^6.9 per s, so the energies don't limit it."}, "species": [{"species": "Y(OEt)3", "name": "triethoxoyttrium", "formula": "C6H15O3Y", "spin": "singlet", "starts_relaxed": {"by the learned potential": 48, "by DFT, until clearly higher": 3}, "in_PBE0-D3(BJ)": {"bonds_to_the_centre": [{"ligand": "OEt", "count": 3, "distances_Å": {"Y–O": 2.026}, "bond_order": 0.88, "relaxed_force_constant_N_per_m": 291, "ligand's_intrinsic_charge_e": -0.48}], "angles_degrees": {"O–Y–O": [120]}, "centre's_charge_e": {"intrinsic": 1.43, "Bader": 2.24}, "dipole_moment_D": 0.07, "highest_filled_level_eV": -7.09, "orbital_gap_eV": 5.71, "zero_point_energy_kJ_per_mol": 547.0, "entropy_at_298_K_J_per_mol_K": 557, "strongest_harmonic_infrared_bands_[cm⁻¹,km/mol]": [[515, 163], [1195, 1368], [2978, 342], [3002, 130], [3118, 236]], "atoms_Å": "Y 0.000 0.000 0.000; C 3.583 0.639 -2.094; C 2.152 0.981 -2.460; O 1.260 0.592 -1.473; H 3.869 1.137 -1.165; H 4.274 0.955 -2.880; H 3.695 -0.438 -1.954; H 1.896 0.495 -3.413; H 2.073 2.064 -2.631; C -1.543 1.493 3.584; C -0.163 1.654 2.978; O -0.053 1.001 1.759; H -2.304 1.910 2.921; H -1.771 0.436 3.741; H -1.610 2.006 4.547; H 0.057 2.724 2.851; H 0.589 1.265 3.679; C -2.753 -2.993 0.937; C -2.058 -2.693 -0.376; O -1.203 -1.605 -0.276; H -2.021 -3.218 1.715; H -3.423 -3.850 0.838; H -3.342 -2.133 1.264; H -2.813 -2.502 -1.152; H -1.498 -3.580 -0.703"}}, {"species": "H2O", "name": "water", "formula": "H2O", "smiles": "O", "spin": "singlet"}, {"species": "Y(OH)(OEt)2", "name": "diethoxo(hydroxo)yttrium", "formula": "C4H11O3Y", "spin": "singlet", "starts_relaxed": {"by the learned potential": 40, "by DFT, until clearly higher": 3}, "in_PBE0-D3(BJ)": {"bonds_to_the_centre": [{"ligand": "OH", "count": 1, "distances_Å": {"Y–O": 2.028}, "bond_order": 0.9, "relaxed_force_constant_N_per_m": 295, "ligand's_intrinsic_charge_e": -0.5}, {"ligand": "OEt", "count": 2, "distances_Å": {"Y–O": 2.023}, "bond_order": 0.89, "relaxed_force_constant_N_per_m": 293, "ligand's_intrinsic_charge_e": -0.47}], "angles_degrees": {"O–Y–O": [119, 120, 121]}, "centre's_charge_e": {"intrinsic": 1.45, "Bader": 2.26}, "dipole_moment_D": 0.22, "highest_filled_level_eV": -7.18, "orbital_gap_eV": 5.82, "zero_point_energy_kJ_per_mol": 397.2, "entropy_at_298_K_J_per_mol_K": 495, "strongest_harmonic_infrared_bands_[cm⁻¹,km/mol]": [[604, 251], [1194, 632], [1223, 222], [2980, 229], [3119, 156]], "atoms_Å": "Y 0.000 0.000 0.000; O 0.303 0.256 -1.989; H 0.434 0.375 -2.923; C 1.631 -2.941 2.489; C 2.261 -1.689 1.912; O 1.368 -0.977 1.125; H 1.297 -3.605 1.688; H 2.345 -3.488 3.110; H 0.766 -2.684 3.103; H 3.146 -1.966 1.320; H 2.622 -1.055 2.734; C -3.239 0.083 2.635; C -2.864 1.045 1.525; O -1.703 0.657 0.873; H -2.437 0.023 3.375; H -4.152 0.406 3.142; H -3.407 -0.919 2.234; H -2.737 2.052 1.946; H -3.693 1.113 0.807"}}, {"species": "EtOH", "name": "ethanol", "formula": "C2H6O", "smiles": "CCO", "spin": "singlet"}], "run_times": ["search over shapes, conformers and spins, with the learned potential OrbMol-v2, 4 runs (3 to 25 atoms): 13 to 136 s each on 4 vCPUs (AMD EPYC).", "PBE0-D3(BJ) relaxations and vibrations, in the DFT code (25 atoms): 295 s on 16 vCPUs (AMD EPYC).", "single points in four functionals, with PBE0's charges and bond orders, in the DFT code, 2 runs (25 to 28 atoms): 121 to 183 s each on 16 vCPUs (AMD EPYC).", "PBE0-D3(BJ) relaxations and vibrations, in the DFT code, 2 runs (3 to 9 atoms): 7 to 13 s each on 4 vCPUs (AMD EPYC).", "single points in four functionals, with PBE0's charges and bond orders, in the DFT code, 2 runs (3 to 9 atoms): 13 to 28 s each on 4 vCPUs (AMD EPYC).", "PBE0-D3(BJ) relaxations and vibrations, in the DFT code (19 atoms): 294 s on 8 vCPUs (AMD EPYC).", "single points in four functionals, with PBE0's charges and bond orders, in the DFT code (19 atoms): 196 s on 8 vCPUs (AMD EPYC).", "PBE0 single points without and with spin–orbit coupling, in the DFT code, 3 runs (19 to 28 atoms): 16 to 26 s each on 8 vCPUs (AMD EPYC).", "CCSD(T) in a triple-zeta basis, and MP2 in a quadruple-zeta one, in the DFT code, 2 runs (25 to 28 atoms): 31 to 47 s each on one H200.", "PBE0 single points without and with spin–orbit coupling, in the DFT code, 2 runs (3 to 9 atoms): 3 to 4 s each on 4 vCPUs (AMD EPYC).", "CCSD(T) in a triple-zeta basis, and MP2 in a quadruple-zeta one, in the DFT code (3 atoms): 3 s on 4 vCPUs (AMD EPYC).", "CCSD(T) in a triple-zeta basis, and MP2 in a quadruple-zeta one, in the DFT code (19 atoms): 529 s on 16 vCPUs (AMD EPYC).", "CCSD(T) in a triple-zeta basis, and MP2 in a quadruple-zeta one, in the DFT code (9 atoms): 7 s on 8 vCPUs (AMD EPYC).", "search for the saddle point, with the learned potential OrbMol-v2 (28 atoms): 960 s on 4 vCPUs (AMD EPYC).", "PBE0-D3(BJ) saddle search and vibrations, in the DFT code (28 atoms): 218 s on 16 vCPUs (AMD EPYC)."]}